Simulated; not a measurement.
{"formula": "PtAgAu14", "space_group": "Amm2", "property": "orbital make-up of the electronic states", "method": {"name": "r²SCAN, with Löwdin's projections of the states", "program": "our DFT code", "known_error": "In our tests on 61 crystals, our DFT code and VASP agreed within 0.05 eV on a centre and 1 point on a share nine times in ten, but another choice of orbitals often changes a share by 10 to 60% of itself, and typically moves a centre by 0.1 eV, or by 0.3 for an early metal's d and 0.7 for a metal's p."}, "notes": ["Our DFT code projects the states on free atoms' orbitals, made orthogonal by Löwdin's method, and our own script averages over energy, so counts and shares are approximate.", "A shell's centre is the mean energy of the middle 80% of its filled states, over all its element's atoms, and its marks are the means around their 10% and 90% points. Its count includes its share of the bonds, so a formally empty shell has one too.", "Energies are from the Fermi level, and states are counted down to −12 eV. A shell may have gaps between its marks, so its centre is a mean and needn't be a level. Weight in a distant band can pull a mark far out, and the centre too.", "Densities of states are of both spins, and are converged to about 5%, except beside narrow peaks and in dips. Those at the Fermi level are averaged over about 0.1 eV, so beside a steep edge they take in its tail.", "These states are calculated without spin–orbit coupling, which would split Au 5d and Pt 5d."], "caution": "Some of these results are doubtful; see the notes after them.", "values": {"filled_shells": {"Pt 5d": {"electrons_per_atom": 9.2, "centre_eV": -2.34, "lower_mark_eV": -5.3, "upper_mark_eV": -1.0}, "Ag 4d": {"electrons_per_atom": 9.9, "centre_eV": -4.4, "lower_mark_eV": -6.1, "upper_mark_eV": -2.5}, "Au 5d": {"electrons_per_atom": 9.8, "centre_eV": -4.21, "lower_mark_eV": -6.3, "upper_mark_eV": -2.2}}, "states_at_the_fermi_level_per_eV_per_atom": 0.36, "mean_states_per_eV_per_atom_in_ranges_from_the_fermi_level": {"−1.5 to 0 eV": 0.47, "−0.3 to 0 eV": 0.32, "0 to 0.3 eV": 0.27, "0 to 1.5 eV": 0.26}, "shares_at_the_fermi_level_percent": {"Au 5d": 27, "Pt 5d": 8, "Ag 4d": 1, "the rest": 64}, "states_at_the_fermi_level_per_eV_per_atom_of_its_element": {"Pt 5d": 0.47, "Ag 4d": 0.063, "Au 5d": 0.11}}, "structure": {"cell": {"a": 9.575, "b": 5.831, "c": 9.955}, "sites": [["Pt", "2a", 0, 0, 0], ["Ag", "2a", 0, 0, 0.5006], ["Au", "2b", 0.5, 0, 0.3382], ["Au", "2b", 0.5, 0, 0.8386], ["Au", "4c", 0.2464, 0, 0.1688], ["Au", "4c", 0.2503, 0, 0.6689], ["Au", "4d", 0, 0.2486, 0.7499], ["Au", "4e", 0.5, 0.2495, 0.0883], ["Au", "8f", 0.247, 0.2492, 0.9199]], "relaxed_in": "r²SCAN", "starting_structure": "a calculated one from the Alexandria database"}, "ground_state": {"method": "r²SCAN", "program": "our DFT code", "energy_above_hull_meV_per_atom": 11, "magnetic_order": "none"}, "notes_on_the_results": {"notes": ["Within 1.5 eV of the Fermi level the density of states, per eV and atom and averaged over about 0.1 eV, is highest (1.00) at −1.35 eV. Within 1.5 eV of the Fermi level it is lowest (0.17) at +0.35 eV.", "The rest of the states lies in shells that aren't named, such as most elements' outer s, or in no orbital, as between the atoms. At the Fermi level it is so large that the named shells are a poor description. Most metals' empty p shells aren't projected on, so their neighbours' counts and shares take in part of that weight."]}, "run_times": {"this_property": ["Our DFT code, r²SCAN single point with density of states (16 atoms, 196 k-points, 1,183-point k-mesh for the density of states): 2.8 min on 16 vCPUs (Intel Xeon)."]}}